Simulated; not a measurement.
{"formula": "NaTlPtO4", "space_group": "Imma", "property": "band gap", "method": {"name": "HSE06, without phonons or spin–orbit coupling, but for the values that name the coupling", "program": "dft", "known_error": "We have no test on such crystals, and in our tests on nine compounds of Pd, Pt or Ir without moments, none an oxide, fluoride or chloride, HSE06 missed the measured gap by 0.3 eV on average, either way."}, "notes": ["The change that spin–orbit coupling makes to the gap is from HSE06 made self-consistent with it."], "values": {"band_gap_eV": 2.28, "gap_type": "direct", "valence_top_at": "Γ", "conduction_bottom_at": "Γ", "least_direct_gap_eV": 2.28, "band_gap_with_spin_orbit_eV": 2.27, "least_direct_gap_with_spin_orbit_eV": 2.27}, "structure": {"cell": {"a": 6.259, "b": 6.614, "c": 9.574}, "sites": [["Na", "4e", 0, 0.25, 0.6175], ["Tl", "4a", 0, 0, 0], ["Pt", "4c", 0.25, 0.25, 0.25], ["O", "8h", 0, 0.0528, 0.2449], ["O", "8i", 0.2394, 0.25, 0.0402]], "relaxed_in": "r²SCAN", "starting_structure": "a calculated one from the Alexandria database"}, "ground_state": {"method": "r²SCAN", "program": "dft", "energy_above_hull_meV_per_atom": 49, "band_gap_eV": 1.39, "band_gap_with_spin_orbit_eV": 1.39, "magnetic_order": "none"}, "run_times": {"this_property": ["HSE06 single point with band energies (14 atoms, 75 k-points, bands at 4 k-points): 29 s on 16 vCPUs (Intel Xeon).", "HSE06 single point (14 atoms, 3×3×3 k-mesh): 13 s on 16 vCPUs (Intel Xeon).", "HSE06+SOC single point (14 atoms, 3×3×3 k-mesh): 76 s on 16 vCPUs (Intel Xeon).", "Together these used 31 vCPU-minutes."]}}